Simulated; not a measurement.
{"formula": "CeGdO2Br2", "space_group": "P4mm", "property": "relaxed structure and formation energy", "method": {"name": "r²SCAN+rVV10", "program": "dft", "known_error": "On layered crystals in our tests, it missed measured formation enthalpies by 0.08 eV per atom and volumes by 1.9% on average. Its competing phases and elements may have used any of our builds. Put on one zero, their energies agreed within 0.13 meV per atom in nine of ten, but about one magnetic run in fifty ended in another state."}, "notes": ["The hull is built from a list of measured and predicted phases of these elements, in the same method. Most of those were relaxed by a learned potential and then loosely by DFT, which in a few left the potential's cell as it was.", "A label such as Br1 counts that element's sites, in the structure's order.", "Our list of phases has no other structure of this formula, so none was compared.", "r²SCAN leaves the 4f electron of trivalent Ce at the Fermi level, which can make an insulator a metal. A partly filled 4f shell has several states in r²SCAN, and a calculation can end in one that is up to 0.1 eV per atom above the lowest.", "Beside the open 4f shell of trivalent Ce, Eu or Yb, the gap in r²SCAN+rVV10 usually opens at the 4f levels, and was 4 to 8 times too narrow in our tests on five oxides.", "r²SCAN+rVV10 can choose the wrong magnetic order, or give one to a crystal that really has none.", "The moment on Ce is the spin alone, without the orbital moment, which opposes the spin and is usually larger."], "caution": "Some of these results are doubtful; see the notes after them.", "structure": {"cell": {"a": 3.986, "c": 7.71}, "sites": [["Ce", "1a", 0, 0, 0], ["Gd", "1b", 0.5, 0.5, 0.3046], ["O", "2c", 0.5, 0, 0.1598], ["Br", "1a", 0, 0, 0.5059], ["Br", "1b", 0.5, 0.5, 0.8013]], "relaxed_in": "r²SCAN+rVV10", "before_relaxation": {"source": "a calculated one from the Open Quantum Materials Database", "space_group": "P4mm", "cell": {"a": 3.954, "c": 8.253}, "sites": [["Ce", "1a", 0, 0, 0], ["Gd", "1b", 0.5, 0.5, 0.2923], ["O", "2c", 0.5, 0, 0.1566], ["Br", "1a", 0, 0, 0.4905], ["Br", "1b", 0.5, 0.5, 0.8032]]}}, "values": {"formation_energy_eV_per_atom": -3.208, "energy_above_hull_meV_per_atom": 12, "cohesive_energy_eV_per_atom": 6.09, "band_gap_eV": 0.54, "gap_is_direct": true, "least_direct_gap_eV": 0.54, "density_g_per_cm3": 6.63, "volume_Å3_per_atom": 20.42, "magnetic_order": "ferrimagnetic", "kind_of_order_is_decided_in_this_method": false, "net_moment_μB_per_formula_unit": 6.0, "dimensions_of_bonding": 2, "is_polar": true, "nearest_neighbours_Å": {"Gd–O": 2.28, "Ce–O": 2.34, "Ce–Br": 3.21, "Gd–Br": 3.22}, "neighbours": {"Ce": "4 O at 2.34 Å, 6 Br (4 at 3.21, 1 at 3.81 and 1 at 3.90 Å) and 4 Gd at 3.67 Å", "Gd": "4 O at 2.28 Å, 6 Br (4 at 3.22, 1 at 3.83 and 1 at 3.88 Å) and 4 Ce at 3.67 Å", "O": "2 Gd at 2.28 Å and 2 Ce at 2.34 Å", "Br1": "4 Gd at 3.22 Å and 2 Ce at 3.81 and 3.90 Å", "Br2": "4 Ce at 3.21 Å and 2 Gd at 3.83 and 3.88 Å"}, "shortest_distances_of_other_pairs_Å": {"Ce–Ce": 3.99, "Gd–Gd": 3.99}, "lowest_mixture_of_other_formulas": [{"formula": "CeOBr", "space_group": "P4/nmm", "share_of_atoms": 0.5, "formation_energy_eV_per_atom": -3.223, "structure_is_from": "the Materials Project"}, {"formula": "GdOBr", "space_group": "P4/nmm", "share_of_atoms": 0.5, "formation_energy_eV_per_atom": -3.216, "structure_is_from": "the Materials Project"}], "energy_above_that_mixture_meV_per_atom": 12}, "notes_on_the_results": {"notes": ["DFT reaches this structure both by itself and after a learned potential has taken the relaxation's first steps. No distortion of lower symmetry was looked for, except any that an order of spins or orbitals brings, so the crystal may be unstable against one.", "Through its 4 O and 6 Br, Ce shares faces with 4 Ce and 4 Gd, edges with 4 Gd, and corners with 6 Ce. Through its 4 O and 6 Br, Gd shares faces with 4 Ce and 4 Gd, edges with 4 Ce, and corners with 6 Gd.", "The strongest bonds, judged by their lengths, form layers, and the shortest contact between those is Br–Br at 3.62 Å.", "The formation energy is relative to fcc Ce, ferromagnetic hcp Gd, O₂ molecules and solid Br₂.", "The magnetic order is undecided, since the lowest states are too close to rank with confidence.", "The gap depends on the order: in r²SCAN+rVV10 and on the same k-points, another state, with opposed spins and no net moment, has a gap that is 0.16 eV wider.", "The band gap is direct, at Γ. Both edges of the gap belong to the minority spin. The valence bands are as high at Z, to within 0.01 eV."]}, "run_times": {"relaxation_and_ground_state": ["The learned potential PET-OMat, first guess at the structure, which DFT may not use (6 atoms): 10 s on 4 vCPUs (AMD EPYC).", "r²SCAN+rVV10 single point, 10 runs (spin-polarised): from 28 s (6 atoms, 100 k-points, light settings) to 2.1 min (6 atoms, 512 k-points) on 4 vCPUs, summing to 12 min.", "r²SCAN+rVV10 single point, 3 runs (spin-polarised): from 22 s (6 atoms, 128 k-points, light settings) to 88 s (6 atoms, 294 k-points) on 16 vCPUs, summing to 3.0 min.", "r²SCAN+rVV10 relaxation, 3 runs (6 atoms, spin-polarised): from 62 s (150 k-points, 2 steps) to 4.0 min (128 k-points, 14 steps) on 4 vCPUs (AMD EPYC), summing to 6.3 min.", "r²SCAN+rVV10 relaxation, 2 runs (spin-polarised): 79 s (6 atoms, 294 k-points, 8 steps) and 2.4 min (12 atoms, 168 k-points, 2 steps) on 16 vCPUs (AMD EPYC).", "r²SCAN+rVV10 single point, 4 runs (12 atoms, 64 k-points, spin-polarised, light settings): 10 to 12 s each on 16 vCPUs, summing to 44 s.", "r²SCAN+rVV10 relaxation, 5 runs (12 atoms, spin-polarised): from 14 s (168 k-points, 2 steps) to 41 s (72 k-points, 7 steps) on 16 vCPUs, summing to 2.3 min.", "r²SCAN+rVV10 single point with band energies, 2 runs (6 atoms, 294 k-points, spin-polarised): 58 s (bands at 290 k-points) and 61 s (bands at 20 k-points) on 16 vCPUs.", "Together these used 4.4 vCPU-hours."]}}